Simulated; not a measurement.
{"formula": "Sc2MgAu2Zn2Al", "space_group": "P-4m2", "property": "relaxed structure and formation energy", "method": {"name": "r²SCAN", "program": "our DFT code", "known_error": "On alloys and other crystals with few anions or none in our tests, it missed measured formation enthalpies by 0.05 eV per atom and volumes by 1.5% on average. Its competing phases and elements may have used any of our builds. Put on one zero, their energies agreed within 0.13 meV per atom in nine of ten, but about one magnetic run in fifty ended in another state."}, "notes": ["A learned potential took the relaxation's first steps, and DFT finished it. No distortion of lower symmetry was looked for, except any that an order of spins or orbitals brings, so the crystal may be unstable against one.", "The values with spin–orbit coupling rest on a further run, with no atom moved. All the others leave it out. In our tests on six compounds, our DFT code and VASP differed by 0.01 eV per atom on average in the coupling's effect on the formation energy.", "The hull is built from a list of measured and predicted phases of these elements, in the same method. Most of those were relaxed by a learned potential and then loosely by DFT, which in a few left the potential's cell as it was.", "In our tests the cohesive energies of 22 transition metals missed by 0.4 eV per atom on average, and a compound carries its elements' errors in proportion.", "The states at the Fermi level are averaged over about 0.1 eV.", "A label such as Sc1 counts that element's sites, in the structure's order.", "Our list of phases has no other structure of this formula, so none was compared."], "structure": {"cell": {"a": 4.594, "c": 6.553}, "sites": [["Sc", "1a", 0, 0, 0], ["Sc", "1c", 0.5, 0.5, 0.5], ["Mg", "1b", 0.5, 0.5, 0], ["Au", "2g", 0, 0.5, 0.2591], ["Zn", "2g", 0, 0.5, 0.746], ["Al", "1d", 0, 0, 0.5]], "relaxed_in": "r²SCAN", "before_relaxation": {"source": "a calculated one from the Open Quantum Materials Database", "space_group": "P-4m2", "cell": {"a": 4.629, "c": 6.607}, "sites": [["Sc", "1a", 0, 0, 0], ["Sc", "1c", 0.5, 0.5, 0.5], ["Mg", "1b", 0.5, 0.5, 0], ["Au", "2g", 0, 0.5, 0.2577], ["Zn", "2g", 0, 0.5, 0.7475], ["Al", "1d", 0, 0, 0.5]]}}, "values": {"formation_energy_eV_per_atom": -0.581, "energy_above_hull_meV_per_atom": 41, "cohesive_energy_eV_per_atom": 3.47, "band_gap_eV": 0.0, "states_at_fermi_level_per_eV_per_atom": 0.26, "unenhanced_sommerfeld_coefficient_mJ_per_K2_per_mol_of_atoms": 0.62, "density_g_per_cm3": 8.0, "volume_Å3_per_atom": 17.29, "magnetic_order": "none", "formation_energy_with_spin_orbit_eV_per_atom": -0.599, "band_gap_with_spin_orbit_eV": 0.0, "states_at_fermi_level_with_spin_orbit_per_eV_per_atom": 0.26, "dimensions_of_bonding": 3, "is_polar": false, "nearest_neighbours_Å": {"Au–Al": 2.79, "Sc–Au": 2.79, "Sc–Zn": 2.81, "Mg–Zn": 2.84}, "neighbours": {"Sc1": "4 Zn at 2.84 Å, 4 Au at 2.86 Å, 4 Mg at 3.25 Å and 2 Al at 3.28 Å", "Sc2": "4 Au at 2.79 Å, 4 Zn at 2.81 Å, 4 Al at 3.25 Å and 2 Mg at 3.28 Å", "Mg": "4 Zn at 2.84 Å, 4 Au at 2.86 Å and 6 Sc (4 at 3.25 and 2 at 3.28 Å)", "Au": "4 Sc (2 at 2.79 and 2 at 2.86 Å), 2 Al at 2.79 Å, 2 Mg at 2.86 Å and 5 Zn (1 at 3.19 and 4 at 3.25 Å)", "Zn": "4 Sc (2 at 2.81 and 2 at 2.84 Å), 2 Al at 2.81 Å, 2 Mg at 2.84 Å and 5 Au (1 at 3.19 and 4 at 3.25 Å)", "Al": "4 Au at 2.79 Å, 4 Zn at 2.81 Å and 6 Sc (4 at 3.25 and 2 at 3.28 Å)"}, "lowest_mixture_of_other_formulas": [{"formula": "ScAuAl", "space_group": "P-62c", "share_of_atoms": 0.375, "formation_energy_eV_per_atom": -0.824, "structure_is_from": "the Materials Project"}, {"formula": "ScZn3", "space_group": "Pnma", "share_of_atoms": 0.286, "formation_energy_eV_per_atom": -0.359, "structure_is_by_analogy": true}, {"formula": "Mg5Au3", "space_group": "I4/mcm", "share_of_atoms": 0.143, "formation_energy_eV_per_atom": -0.542, "structure_is_from": "Alexandria"}, {"formula": "ScMgAu2", "space_group": "Fm-3m", "share_of_atoms": 0.143, "formation_energy_eV_per_atom": -0.781, "structure_is_from": "the Materials Project"}, {"formula": "ScZn2", "space_group": "P6/mmm", "share_of_atoms": 0.054, "formation_energy_eV_per_atom": -0.407, "structure_is_by_analogy": true}], "energy_above_that_mixture_meV_per_atom": 41}, "notes_on_the_results": {"notes": ["The formation energy is relative to hcp Sc (ferromagnetic in r²SCAN, unlike the real metal; the moments lower that metal by about 40 meV per Sc atom), hcp Mg, fcc Au, hcp Zn and fcc Al.", "No lower state came from starting with parallel spins."]}, "run_times": {"relaxation_and_ground_state": ["The learned potential PET-MAD, first guess at the structure, which DFT may not use (8 atoms): 11 s on 4 vCPUs (AMD EPYC).", "Our DFT code, r²SCAN single point, 5 runs (8 atoms): from 9 s (64 k-points, spin-polarised) to 21 s (640 k-points) on 4 vCPUs (AMD EPYC), summing to 72 s.", "Our DFT code, r²SCAN relaxation (8 atoms, 256 k-points, 5 steps): 22 s on 4 vCPUs (AMD EPYC).", "Our DFT code, r²SCAN single point with band energies (8 atoms, 288 k-points, bands at 157 k-points): 22 s on 4 vCPUs (AMD EPYC).", "Our DFT code, r²SCAN single point with density of states (8 atoms, 245 k-points, 1,960-point k-mesh for the density of states): 23 s on 4 vCPUs (AMD EPYC).", "Our DFT code, r²SCAN+SOC single point with density of states (8 atoms, 245 k-points, 1,960-point k-mesh for the density of states): 27 s on 16 vCPUs (AMD EPYC).", "Together these used 17 vCPU-minutes."]}}